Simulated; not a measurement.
{"subject": "Diffusion of one Pd adatom on monolayer 1T-HfS₂", "series": ["Adatoms on monolayer 1T-HfS₂, in which the adatom changes", "Pd adatoms on free-standing monolayers, in which the monolayer changes"], "substrate": "The cell has Hf₁₆S₃₂ and one adatom, in 14.53 × 14.53 Å at 60°, and is 18.4 Å high. The sheet is free-standing, with no atom held, and its unstrained r²SCAN+rVV10 lattice constant is 3.634 Å. The clean slab was relaxed in each semilocal method, also from one random shake, which found nothing lower by over 0.02 eV.", "method": {"r²SCAN+rVV10": "Plane-wave PAW in the DFT code, with a cutoff of 450 eV (the middle of a smooth one), 2 × 2 k-points centred on Γ, Gaussian smearing of 0.01 eV extrapolated to zero, and a dipole correction. Spin is collinear, with a free moment. Each site and saddle is converged to 0.03 eV/Å on DFT's own forces, and each saddle's DFT curvature along its path is negative or nearly zero, unless a doubt says otherwise. Forces had an SCF tolerance of 1e-6 eV an atom, which is looser than the default. Each energy had the default, and the program's search for lower electronic states.", "rev-vdW-DF2": "Converged in the same way at its own lattice constant (-0.1%), with a cutoff of 420 eV. Its points began at r²SCAN+rVV10's, and it had no search of its own for other sites or paths.", "PBEsol": "Converged in the same way at its own lattice constant (-1.0%), with a cutoff of 420 eV. Its points began at r²SCAN+rVV10's, and it had no search of its own for other sites or paths.", "HSE06+D3(BJ)": "Single points on r²SCAN+rVV10's structures, at 420 eV, with the search for lower electronic states. D3 has its published weights, under which its coefficients can jump along a path, so the barriers are HSE06's without it. Only each route's highest saddle was repeated.", "search": "The learned potential PET-MAD-S v1.6.0 and then PET-OMAD-S v1.0.0, corrected to this case's 13 r²SCAN+rVV10 points, proposed the structures. From 8 unlike places it found 2 sites and traced 2 paths between sites. Exchange with the surface's atoms isn't covered. Every energy here is DFT's, but which sites a saddle joins, and the stability of each point in other directions, rest on that corrected potential.", "left_out": "The energies have no zero-point or thermal part, and no spin–orbit coupling. The cell is neutral, and the surface has no defects but those named."}, "known_errors": ["Against 87 measured barriers on flat faces, mostly of metals, r²SCAN+rVV10's median error is 26% (0.08 eV), more often too high than too low, which misses our mark of 20%. Between cases that share an adatom or a substrate and differ by over 0.1 eV, it has the right order in 169 of 186 pairs, with a mean error of 47% of the mean difference. The measurements have errors too, and those of different laboratories sometimes differ severalfold. Only 9 of them aren't on metals (Ge(001), Si(001), TiO2(110), graphene), and there the median error is 31% (0.09 eV), or 26% in PBEsol.", "Against 26 measured adsorption energies of metal atoms, nearly all on metals, r²SCAN+rVV10's median error is 26% (0.53 eV; always guessing the measured median gives 15%), and it binds too strongly in 21. That misses our mark of 10%.", "A harder search from other starts, begun on another potential, was made for 10 random cases of this sort. It changed 1 of 8 barriers by over 0.03 eV (+0.03 eV), and 1 more had a value in only one of the searches. Rearranged structures are only met by chance, and it met one over 0.1 eV below the usual search's lowest in none of those cases. In one its lowest site was 0.4 eV (15%) higher.", "In 5 random cases on sheets, a wider cell changed barriers by a mean of 0.01 eV (2% of their mean size) and at most 0.02 eV, and adsorption energies by a mean of 0.03 eV (1% of their mean size) and at most 0.08 eV. In 1 case the larger cell gave no barrier."], "meanings": "An adsorption energy is from the clean slab and the free atom, and is negative where the atom binds. A barrier for hopping is the highest saddle on the lowest route that was found from the adatom's lowest site to a copy of it, less that site's energy. A structure counts as rearranged, and not as a site, if an atom of the slab has left its place, or if the adatom lies over 2 Å below where it would touch the slab from above (by covalent radii).", "energies_eV": {"barrier for hopping, in the easiest direction": {"r²SCAN+rVV10": 0.66, "rev-vdW-DF2": 0.656, "PBEsol": 0.83, "HSE06": 0.591}, "adsorption energy": {"r²SCAN+rVV10": -3.675, "rev-vdW-DF2": -3.402, "PBEsol": -4.042, "HSE06+D3(BJ)": -3.276}}, "agreement_between_methods": ["The barrier for hopping spans 0.239 eV among these 4 methods, or 35% of their mean size.", "The adsorption energy spans 0.766 eV among these 4 methods, or 21% of their mean size.", "They agree on the sign of each energy that more than one of them gives."], "rates_per_second": {"about": "At 25, 100, 250 and 400 °C, for crossing one copy of that saddle from the site that its barrier counts from, by transition-state theory with no tunnelling or recrossing. Every method takes r²SCAN+rVV10's prefactors, which treat the adatom alone, on a held slab, as a quantum harmonic oscillator. The prefactors haven't been checked against measurements, and an error of 0.1 eV in a barrier changes a rate 49-fold at 25 °C and 5.6-fold at 400 °C.", "hopping, in the easiest direction": {"prefactor": "2.9e12, 2.9e12, 2.9e12, 2.9e12 (from vibrations of 3.8, 4.0 and 4.0 THz at the site, and 4.5 and 4.7 THz across the saddle)", "r²SCAN+rVV10": "2.1e1, 3.6e3, 1.3e6, 3.4e7", "rev-vdW-DF2": "2.4e1, 4.1e3, 1.4e6, 3.6e7", "PBEsol": "2.7e-2, 1.8e1, 3.0e4, 1.8e6", "HSE06": "3.0e2, 3.1e4, 5.9e6, 1.1e8", "fastest_over_slowest": "1.1e4, 1.7e3, 2.0e2, 62"}}, "routes_in_r²SCAN+rVV10": {"barrier for hopping, in the easiest direction": "Routes of this height span the whole plane. On the corrected potential one of them has 2 moves, of 2.1 and 2.1 Å, and advances by (1.8, 3.2) Å."}, "sites_and_saddles_in_r²SCAN+rVV10": {"lowest site": {"place": "the site above a chalcogen of the lower plane", "nearest_neighbours_A": "3 S at 2.35, 3 Hf at 2.90", "height_over_the_clean_slab's_outermost_atom_A": 0.69, "most_displaced_atom_of_the_slab": "S, by 0.19 Å", "adatom's_Bader_charge_e": 0.02, "adatom's_Hirshfeld_moment_muB": 0.0, "highest_filled_and_lowest_empty_level_at_the_sampled_k_points_from_the_vacuum_eV": {"r²SCAN+rVV10": [-6.26, -4.9], "HSE06+D3(BJ)": [-6.62, -4.73]}, "atoms_around_the_adatom_A": "Pd 0.00 0.00 0.00; S -1.96 -1.13 -0.61; S 0.00 2.27 -0.61; S 1.96 -1.13 -0.61; Hf 0.00 -2.09 -2.01; Hf -1.81 1.05 -2.01; Hf 1.81 1.05 -2.01; S 0.00 0.00 -3.47"}, "saddle of the hop": {"energy_over_the_lowest_site_eV": 0.66, "place": "0.8 Å from the site above Hf", "nearest_neighbours_A": "2 S at 2.29, 1 Hf at 2.62", "height_over_the_clean_slab's_outermost_atom_A": 1.11, "most_displaced_atom_of_the_slab": "S, by 0.22 Å", "adatom's_Bader_charge_e": 0.08, "adatom's_Hirshfeld_moment_muB": 0.0, "highest_filled_and_lowest_empty_level_at_the_sampled_k_points_from_the_vacuum_eV": {"r²SCAN+rVV10": [-5.98, -4.87], "HSE06+D3(BJ)": [-6.39, -4.7]}, "adatom's_rough_share_of_the_motion_along_the_path": 0.9, "atoms_around_the_adatom_A": "Pd 0.00 0.00 0.00; S -1.21 1.64 -1.04; S 0.82 -1.87 -1.04; Hf 0.75 0.43 -2.47; S 2.59 1.50 -1.07; S -2.93 -1.69 -1.07; Hf -1.08 -2.74 -2.50; Hf -2.91 0.43 -2.50; S -1.07 -0.62 -3.88"}, "other site 1": {"energy_over_the_lowest_site_eV": 0.506, "place": "the site above Hf", "nearest_neighbours_A": "3 S at 2.42, 1 Hf at 2.55", "height_over_the_clean_slab's_outermost_atom_A": 1.02, "most_displaced_atom_of_the_slab": "S, by 0.11 Å", "adatom's_Bader_charge_e": 0.12, "adatom's_Hirshfeld_moment_muB": 0.0, "highest_filled_and_lowest_empty_level_at_the_sampled_k_points_from_the_vacuum_eV": {"r²SCAN+rVV10": [-5.94, -4.83]}, "atoms_around_the_adatom_A": "Pd 0.00 0.00 0.00; S -1.91 1.10 -0.99; S 0.00 -2.20 -0.99; S 1.91 1.10 -0.99; Hf 0.00 0.00 -2.55; S -3.63 -2.10 -1.02; S 0.00 4.19 -1.02; S 3.63 -2.10 -1.02"}}, "clean_surface": {"band_edges_on_a_Γ_centred_3x3_mesh_from_the_vacuum_eV": {"r²SCAN+rVV10": [-6.71, -5.08], "HSE06+D3(BJ)": [-7.02, -4.89]}, "the_same_at_the_k_points_of_the_adatom's_runs,_which_can_miss_the_edges": {"r²SCAN+rVV10": [-6.71, -5.08], "HSE06+D3(BJ)": [-7.02, -4.89]}}, "free_atom": {"moment_muB": {"r²SCAN+rVV10": 0.0, "rev-vdW-DF2": 0.0, "PBEsol": 0.0, "HSE06+D3(BJ)": 0.0}}, "run_times": ["r²SCAN+rVV10 scan of a sheet's lattice constant in the DFT code (3 atoms): 15 s on 8 vCPUs (AMD EPYC).", "r²SCAN+rVV10 relaxation of a clean slab (48 atoms): 100 s on 16 vCPUs (AMD EPYC).", "search for sites and paths on the learned potential PET-MAD-S v1.6.0 (49 atoms): 67 s on 8 vCPUs (AMD EPYC).", "r²SCAN+rVV10 single points that steer the search in the DFT code, 3 runs (49 atoms): 17 to 29 s each on one H100.", "search for sites and paths on the learned potential PET-OMAD-S v1.0.0, corrected to the DFT points so far, 3 runs (49 atoms): 50 to 184 s each on 8 vCPUs (AMD EPYC, Intel Xeon).", "r²SCAN+rVV10 points that settle a minimum, and its search for lower states, in the DFT code, 2 runs (49 atoms): 30 to 46 s each on one H100.", "r²SCAN+rVV10 points that settle a saddle, and its search for lower states, in the DFT code (49 atoms): 35 s on one H100.", "r²SCAN+rVV10 single point of a clean slab, with the search for lower states, in the DFT code (48 atoms): 96 s on 16 vCPUs (AMD EPYC).", "r²SCAN+rVV10 states of a free atom in the DFT code (1 atoms): 108 s on 8 vCPUs (AMD EPYC).", "r²SCAN+rVV10 single point of a clean slab, for its band edges, in the DFT code (48 atoms): 9 s on one H200.", "r²SCAN+rVV10 single points for the adatom's vibrations in the DFT code, 2 runs (49 atoms): 19 to 20 s each on one H100.", "rev-vdW-DF2 scan of a sheet's lattice constant in the DFT code (3 atoms): 22 s on 8 vCPUs (AMD EPYC).", "rev-vdW-DF2 relaxation of a clean slab, 2 runs (48 atoms): 21 to 74 s each on 16 vCPUs (AMD EPYC).", "rev-vdW-DF2 single point of a clean slab, with the search for lower states, in the DFT code (48 atoms): 48 s on 16 vCPUs (AMD EPYC).", "rev-vdW-DF2 states of a free atom in the DFT code (1 atoms): 28 s on 8 vCPUs (AMD EPYC).", "rev-vdW-DF2 points that settle a minimum, and its search for lower states, in the DFT code (49 atoms): 26 s on one H100.", "rev-vdW-DF2 points that settle a saddle, and its search for lower states, in the DFT code (49 atoms): 32 s on one H100.", "PBEsol scan of a sheet's lattice constant in the DFT code (3 atoms): 12 s on 8 vCPUs (AMD EPYC).", "PBEsol relaxation of a clean slab, 2 runs (48 atoms): 11 to 49 s each on 16 vCPUs (AMD EPYC).", "PBEsol single point of a clean slab, with the search for lower states, in the DFT code (48 atoms): 43 s on 16 vCPUs (AMD EPYC).", "PBEsol states of a free atom in the DFT code (1 atoms): 14 s on 8 vCPUs (AMD EPYC).", "PBEsol points that settle a minimum, and its search for lower states, in the DFT code (49 atoms): 24 s on one H100.", "PBEsol points that settle a saddle, and its search for lower states, in the DFT code (49 atoms): 32 s on one H100.", "HSE06+D3(BJ) single point of a clean slab, with the search for lower states, in the DFT code (48 atoms): 32 s on one H200.", "HSE06+D3(BJ) states of a free atom in the DFT code (1 atoms): 29 s on 8 vCPUs (AMD EPYC).", "HSE06+D3(BJ) single point of a clean slab, for its band edges, in the DFT code (48 atoms): 13 s on one H200.", "HSE06+D3(BJ) single points, with the search for lower states, in the DFT code (49 atoms): 50 s on one H100."]}